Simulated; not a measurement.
{"formula": "SrCu2GeS4", "space_group": "P3_221", "property": "Seebeck coefficient against doping and temperature", "of": {"carriers": "holes"}, "method": {"name": "Boltzmann equation at a constant relaxation time, on HSE06's bands with spin–orbit coupling, as our own script fitted them to its levels and r²SCAN's", "program": "Our DFT code and BoltzTraP2 26.3.1", "known_error": "In our only tests with gaps over 1 eV in r²SCAN, on three oxides and TiCoSb, whose gaps reach 2.2 eV, it fell short of all 14 measured coefficients, typically by a third. Our checks add no k-points between the lines that a note describes, so a value can occasionally be off by several times what they show, above all where many bands cross near an edge, as in a supercell."}, "notes": ["Each mass is that of one parabolic band with as many holes and the same conductivity or Seebeck coefficient.", "The values without an axis are for grains of all orientations side by side.", "While one sign of carrier conducts, the coefficient depends on how the relaxation time changes with energy, and not on its length. The second set of values has scattering in proportion to the density of states, which in doped crystals missed measurements by more, nearly always falling short, and sometimes had the wrong sign.", "The highest power factor is sought among the dopings of 10¹⁷ to 10²¹ per cm³ that give the coefficient the carriers' own sign, and leave the Fermi level within 0.5 eV of the gap.", "Doping only moves the Fermi level in the static crystal's bands, which is crude at 10²¹ per cm³. Phonon drag and polarons are left out, and whether the crystal can be so doped or so heated isn't calculated.", "The remaining notes are on the crystal's structure and ground state.", "r²SCAN puts Cu's and Ag's filled d levels too high, so such a compound's gap is typically 0.6 to 1.1 eV too narrow, and can close."], "values": {"net_doping_per_cm3": [1e+18, 1e+19, 1e+20, 1e+21], "seebeck_coefficient_microvolt_per_K": {"300 K": [512, 316, 140, 36], "600 K": [605, 408, 217, 79], "900 K": [670, 472, 278, 119]}, "seebeck_coefficient_with_scattering_by_density_of_states_microvolt_per_K": {"300 K": [451, 259, 100, -27], "600 K": [547, 350, 161, -6], "900 K": [602, 403, 209, 30]}, "seebeck_coefficient_by_axis_microvolt_per_K": {"a": {"300 K": [512, 316, 138, 25], "600 K": [601, 403, 212, 66], "900 K": [660, 462, 268, 105]}, "c": {"300 K": [null, 321, 158, 98], "600 K": [649, 452, 266, 141], "900 K": [737, 539, 346, 183]}}, "conductivity_over_relaxation_time_1e18_per_ohm_m_s": {"300 K": [0.029, 0.29, 2.6, 16], "600 K": [0.024, 0.23, 2.2, 14], "900 K": [0.018, 0.18, 1.7, 12]}, "conductivity_over_relaxation_time_by_axis_1e18_per_ohm_m_s": {"a": {"300 K": [0.04, 0.4, 3.6, 20], "600 K": [0.032, 0.32, 3.0, 18], "900 K": [0.023, 0.23, 2.2, 14]}, "c": {"300 K": [null, 0.068, 0.63, 6.9], "600 K": [0.0067, 0.066, 0.66, 7.0], "900 K": [0.0065, 0.065, 0.65, 6.4]}}, "fermi_level_below_the_valence_band_top_eV": {"300 K": [-0.09, -0.03, 0.05, 0.24], "600 K": [-0.24, -0.12, 0.01, 0.21], "900 K": [-0.42, -0.24, -0.06, 0.17]}, "conductivity_mass_in_electron_masses": {"300 K": [0.97, 0.98, 1.1, 1.8], "600 K": [1.2, 1.2, 1.3, 2.0], "900 K": [1.6, 1.6, 1.7, 2.4]}, "seebeck_mass_in_electron_masses": {"300 K": [1.2, 1.2, 1.2, 1.2], "600 K": [1.2, 1.2, 1.2, 1.4], "900 K": [1.3, 1.3, 1.3, 1.5]}, "highest_power_factor_over_relaxation_time_1e10_W_per_m_K2_s": {"300 K": 5.1, "600 K": 11, "900 K": 18}, "doping_at_that_power_factor_per_cm3": {"300 K": 9e+19, "600 K": 2e+20, "900 K": 5e+20}, "seebeck_coefficient_at_that_power_factor_microvolt_per_K": {"300 K": 148, "600 K": 160, "900 K": 162}, "gap_of_these_bands_eV": 2.38}, "structure": {"cell": {"a": 6.138, "c": 15.208}, "sites": [["Sr", "3a", 0.4454, 0, "2/3"], ["Cu", "6c", 0.0752, 0.4237, 0.5782], ["Ge", "3b", 0.2854, 0, "1/6"], ["S", "6c", 0.0371, 0.5277, 0.948], ["S", "6c", 0.1022, 0.7674, 0.5022]], "relaxed_in": "r²SCAN", "starting_structure": "a measured one from the Crystallography Open Database"}, "ground_state": {"method": "r²SCAN", "program": "our DFT code", "energy_above_hull_meV_per_atom": 0, "magnetic_order": "none"}, "notes_on_the_results": {"notes": ["The bands are r²SCAN's, corrected by a fit to HSE06's own levels at 33 k-points. Near the edges the fit misses a point that is left out of it by about 3 meV, on average.", "The bands have a gap of 2.38 eV, against a gap of 1.51 eV in r²SCAN with spin–orbit coupling.", "The sums count the calculated bands' states within 1.2 eV of the band edges, with BoltzTraP2's limit on the Fermi function's argument (fd._FD_XMAX) set to 60. For the second set, our script finds the mean squared velocity at each energy in bins of 0.005 meV, on up to eight randomly shifted k-meshes.", "BoltzTraP2 interpolated the bands from 562 k-points that symmetry leaves distinct, and misses further points near the edges by about 2 meV. The crystal's lattice planes lie up to 15.2 Å apart, so each k-point near a band edge was put on a line of 16 across the zone, at right angles to those planes. As a check, the sums were repeated with lines of half as many, and with a Fourier series that is smoother from one line to the next, each time with other random shifts. That changes the given tables of Seebeck coefficients and conductivities by 5% or less, with a coefficient's size taken as at least 86 μV/K and at most 500. Any that it changes by over 5%, or doesn't give, is null, as is an axis's coefficient wherever its conductivity is. So is any mass or power factor that rests on one, or itself changes by over 10%, or whose best doping isn't settled.", "The remaining notes are on the crystal's structure and ground state.", "The crystal's relaxation began in space group P3_2 with 24 atoms in the primitive cell, and ended within 0.03 Å of the higher symmetry of space group P3_221.", "An estimate puts this formula's other structure higher. It rests on a stored DFT result in ABINIT's r²SCAN, shifted by a fit to the scale of our DFT code's r²SCAN. Only the shift depends on a structure that a learned potential relaxed."]}, "run_times": {"this_property": ["Our DFT code, r²SCAN+SOC single point with band energies, 7 runs (24 atoms, 32 k-points): from 23 s (bands at 3 k-points) to 73 s (bands at 33 k-points) on 16 vCPUs (AMD EPYC), summing to 6.3 min.", "Gaussian-process model of a hybrid's correction to the bands, 3 runs: 1 to 2 s each on 4 vCPUs (Intel Xeon), summing to 5 s.", "Our DFT code, HSE06+SOC single point with band energies, 5 runs (24 atoms, 9 k-points, bands at 6 k-points, light settings): 4.0 to 5.9 min each on 32 vCPUs (AMD EPYC), summing to 26 min.", "Our DFT code, r²SCAN+SOC single point with band energies, 8 runs (24 atoms, 32 k-points): from 2.3 min to 9.3 min (both of those: bands at 55 k-points) on 16 vCPUs (Intel Xeon), summing to 45 min.", "BoltzTraP2, band interpolation and Boltzmann transport, 3 runs (24 atoms, 34 bands): from 35 s (282 irreducible k-points) to 51 s (562 irreducible k-points) on 4 vCPUs (AMD EPYC), summing to 2.3 min.", "Together these used 27 vCPU-hours."]}}